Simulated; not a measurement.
{"formula": "K6Co3Br14", "space_group": "P3", "property": "electric field gradients and quadrupole couplings", "method": {"name": "r²SCAN+U+rVV10 (U = 2.3 eV on Co)", "program": "dft", "known_error": "In our tests on 74 crystals, none a known magnet or with a U, 83 quadrupole couplings lay typically 10% from the measured ones, but small ones can be far off, and in four salts with nearly degenerate d orbitals Fe's Mössbauer splittings were mostly 1.6 to 3 times too large."}, "notes": ["The gradients are for atoms at rest. Vzz is the tensor's principal value of largest size. A coupling is the size of eQVzz/h, for the isotope's tabulated quadrupole moment Q (Stone, IAEA, INDC(NDS)-0833, 2021). A site's number counts its element's sites in the structure's order.", "The gradients are those of the magnetic state, whose order, uneven filling of the orbitals or slight distortion can give a site a gradient or an asymmetry that the structure's symmetry forbids. Where it makes a site's atoms differ, the largest is given. An NQR line leaves out the hyperfine field of that order, which would split it.", "The remaining notes are on the crystal's structure and ground state.", "r²SCAN+U+rVV10 can choose the wrong magnetic order, or give one to a crystal that really has none."], "caution": "Some of these results are doubtful; see the notes after them.", "structure": {"cell": {"a": 11.321, "c": 6.62}, "sites": [["K", "3d", 0.043, 0.4811, 0], ["K", "3d", 0.288, 0.1944, 0.5049], ["Co", "1a", 0, 0, 0.0792], ["Co", "1b", "1/3", "2/3", 0.5807], ["Co", "1c", "2/3", "1/3", 0.7388], ["Br", "1a", 0, 0, 0.718], ["Br", "1b", "1/3", "2/3", 0.2181], ["Br", "3d", 0.0744, 0.2275, 0.2027], ["Br", "3d", 0.1938, 0.7574, 0.7021], ["Br", "3d", 0.4581, 0.2515, 0.9536], ["Br", "3d", 0.5354, 0.1257, 0.527]], "relaxed_in": "r²SCAN+U+rVV10 (U = 2.3 eV on Co)", "starting_structure": "a calculated one from the Alexandria database"}, "values": {"sites": {"K1": {"Vzz_1e21_V_per_m2": 1.24, "asymmetry": 0.92, "isotope": "39K", "quadrupole_coupling_size_MHz": 1.81, "highest_NQR_line_MHz": 1.02}, "K2": {"Vzz_1e21_V_per_m2": 1.26, "asymmetry": 0.61, "isotope": "39K", "quadrupole_coupling_size_MHz": 1.83, "highest_NQR_line_MHz": 0.969}, "Co1": {"Vzz_1e21_V_per_m2": 0.32, "asymmetry": 0.0, "isotope": "59Co", "quadrupole_coupling_size_MHz": 3.26, "highest_NQR_line_MHz": 0.699}, "Co2": {"Vzz_1e21_V_per_m2": -0.06, "asymmetry": 0.0, "isotope": "59Co", "quadrupole_coupling_size_MHz": 0.607, "highest_NQR_line_MHz": 0.13}, "Co3": {"Vzz_1e21_V_per_m2": 9.62, "asymmetry": 0.0, "isotope": "59Co", "quadrupole_coupling_size_MHz": 97.7, "highest_NQR_line_MHz": 20.9}, "Br1": {"Vzz_1e21_V_per_m2": 18.4, "asymmetry": 0.0, "Vzz_axis": "along c (towards a neighbouring Co)", "isotope": "79Br", "quadrupole_coupling_size_MHz": 138, "highest_NQR_line_MHz": 68.8}, "Br2": {"Vzz_1e21_V_per_m2": 18.0, "asymmetry": 0.0, "Vzz_axis": "along c (towards a neighbouring Co)", "isotope": "79Br", "quadrupole_coupling_size_MHz": 134, "highest_NQR_line_MHz": 67.2}, "Br3": {"Vzz_1e21_V_per_m2": 16.0, "asymmetry": 0.47, "Vzz_axis": "towards a neighbouring Co", "isotope": "79Br", "quadrupole_coupling_size_MHz": 120, "highest_NQR_line_MHz": 61.9}, "Br4": {"Vzz_1e21_V_per_m2": 17.3, "asymmetry": 0.05, "Vzz_axis": "towards a neighbouring Co", "isotope": "79Br", "quadrupole_coupling_size_MHz": 129, "highest_NQR_line_MHz": 64.4}, "Br5": {"Vzz_1e21_V_per_m2": 45.9, "asymmetry": 0.02, "Vzz_axis": "towards a neighbouring Co", "isotope": "79Br", "quadrupole_coupling_size_MHz": 342, "highest_NQR_line_MHz": 171}, "Br6": {"Vzz_1e21_V_per_m2": 46.5, "asymmetry": 0.03, "Vzz_axis": "towards a neighbouring Co", "isotope": "79Br", "quadrupole_coupling_size_MHz": 347, "highest_NQR_line_MHz": 174}}}, "ground_state": {"method": "r²SCAN+U+rVV10", "program": "dft", "energy_above_hull_meV_per_atom": 66, "magnetic_order": "ferrimagnetic", "kind_of_order_is_decided_in_this_method": false}, "notes_on_the_results": {"notes": ["By Löwdin's projections, Br1's p orbital along the axis of Vzz holds 1.78 electrons, and the two across it 1.94 each on average; Br5's p orbital along the axis of Vzz holds 1.58 electrons, and the two across it 1.95 each on average; Br6's p orbital along the axis of Vzz holds 1.58 electrons, and the two across it 1.95 each on average. These counts move charge from anions to cations, so they compare only between sites with like neighbours, and to about 0.03 electron. In our tests such counts followed large changes of a gradient, but not always those of about 10%.", "At K1, K2, Co1, Co2 and Co3, a coarser mesh of k-points may change the gradient by up to a quarter, or by 0.04 × 10²¹ V/m² where it is small.", "Where the asymmetry is near 1, Vzz's sign and axis say little.", "The remaining notes are on the crystal's structure and ground state.", "The magnetic order is undecided, since the lowest states are too close to rank with confidence.", "The Co ions lie on a symmetry axis and, by a rough count from the net moment, may have their d level partly filled. Uniform strains that split it led to no clearly lower state, but no run started from a Jahn–Teller distortion that alternates from ion to ion. So r²SCAN+U+rVV10 could have missed a gap that needs such a distortion, or an order of the orbitals or charges.", "The electrons with a U may settle in several states, and this is the lowest that a search found in this cell.", "The ground state's Fermi level lies about 0.1 eV below a gap of about 1.8 eV, with 2 holes between them for every 23 atoms.", "The crystal comes out as a metal with its U, which suits insulators: a U favours moments, and an order of charges or orbitals that would open a gap can be missed."]}, "run_times": {"this_property": ["r²SCAN+U+rVV10 single point with electric field gradients, 2 runs (23 atoms, spin-polarised): 3.9 min (162 k-points) and 4.3 min (300 k-points) on 16 vCPUs (Intel Xeon).", "r²SCAN+U+rVV10 single point (23 atoms, 162 k-points, spin-polarised): 4.5 min on 16 vCPUs (Intel Xeon).", "Together these used 3.4 vCPU-hours."]}}